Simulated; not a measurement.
{"formula": "K2CoBr2Cl4", "space_group": "C2/m", "property": "optical response and colour of a metal", "method": {"name": "r²SCAN+U+rVV10 (U = 2.3 eV on Co)", "program": "dft", "known_error": "In our tests on 21 metals, its reflectance near 633 nm missed the measured one by 4 percentage points in the median, but by 19 to 28 in copper, TiN and AuAl₂, and in an earlier test by 38 in VN."}, "notes": ["The spectrum is that of independent particles, without local fields or spin–orbit coupling. The free electrons' damping isn't calculated, but taken as 0.1 eV. The transitions between bands are smeared by 0.1 eV, and their lifetimes, which would smooth peaks and dips, are left out.", "A reflectance is a flat surface's at normal incidence, and the colour is that of its mirror reflection in daylight. They and ε are means over polarisations. The film is free-standing and has that mean ε, and the sunlight is AM1.5G. The sphere is far smaller than the wavelength, and a value for a range is a mean over photon energy. The dip is the lowest clear local minimum from 390 to 750 nm, and its place is only rough.", "These are the figures of the magnetic order that is given, and can change much with that order. The plasma energy and colour can be far off if the moments are false.", "The remaining notes are on the crystal's structure and ground state.", "r²SCAN+U+rVV10 can choose the wrong magnetic order, or give one to a crystal that really has none.", "With a U, an order of the d orbitals can distort a crystal far more than it really does."], "caution": "The crystal's structure or ground state is in some doubt; see the notes after the results.", "values": {"unscreened_plasma_energy_of_free_electrons_eV": null, "polarisation_of_plasmon_and_onset": "none, as they are those of the mean ε", "lowest_plasmon_eV": null, "interband_onset_eV": 0.4, "reflectance_percent": {"450 nm": 16, "550 nm": 8, "633 nm": 5, "650 nm": 5}, "permittivity_at_633_nm": {"ε1": 2.0, "ε2": 0.97}, "dip_in_reflectance": {"wavelength_nm": 650, "reflectance_percent": 5}, "interband_ε2": {"0.5 eV": 2.4, "0.75 eV": 8.2, "1 eV": 11, "1.25 eV": 6.3, "1.5 eV": 2.1, "2 eV": 0.9, "3 eV": 3.6, "5 eV": 1.2}, "colour_CIELAB": {"L*": 34, "a*": 1, "b*": -21, "C*": 21}, "sunlight_absorbed_by_an_opaque_piece_percent": 78, "daylight_through_a_10_nm_film_percent": 89, "width_of_hyperbolic_range_eV": 0.0, "absorption_of_a_small_sphere_in_water_um2_per_um3": {"400 to 700 nm": 8.7, "700 to 1350 nm": 18}, "mean_interband_ε2_from_800_to_2500_nm": 6.8}, "structure": {"cell": {"a": 11.647, "b": 6.972, "c": 6.959, "beta": 126.32}, "sites": [["K", "4i", 0.2495, 0, 0.751], ["Co", "2a", 0, 0, 0], ["Br", "4i", 0.2612, 0, 0.2654], ["Cl", "8j", 0.0009, 0.2311, 0.7714]], "relaxed_in": "r²SCAN+U+rVV10 (U = 2.3 eV on Co)", "starting_structure": "a calculated one from the Alexandria database"}, "ground_state": {"method": "r²SCAN+U+rVV10", "program": "dft", "energy_above_hull_meV_per_atom": 144, "magnetic_order": "ferromagnetic", "kind_of_order_is_decided_in_this_method": false}, "notes_on_the_results": {"notes": ["In this method it is a semimetal, whose few free carriers depend on how the Fermi level is smeared. Their plasma energy comes out about 1.3 eV (1.6 perpendicular to the bc plane, 1.1 along c and 1.1 along b), which is too rough to count as a value, and the plasmon gets none either.", "Up to 8 eV, the mean ε₂ of the transitions between bands has local peaks of 13 at 0.9 eV, 3.5 at 3.0 eV and 1.4 at 5.2 eV. It first reaches 1 at 0.40 eV.", "Between 0.5 and 5 eV, a small sphere of it in water absorbs with its most prominent peak at 1.44 eV, where its cross-section for each volume is 33 μm² per μm³ and ε is −1.6 + 3.3i for the polarisation that absorbs most. The sphere's plasmon needs ε₁ near −3.5 and a small ε₂.", "From 0.94 eV to 1.26 eV, ε₁ is negative for one polarisation and positive for another, and that is the widest of several such stretches. But to count as hyperbolic it has to be larger in size than ε₂ in both, and no such range is 0.05 eV wide. Within that stretch it comes nearest at 1.12 eV, where ε is −3.8 + 8.3i nearly perpendicular to the bc plane and 1.5 + 7.5i along b.", "The remaining notes are on the crystal's structure and ground state.", "The crystal's structure is within 0.1 Å of space group I4/mmm.", "The crystal's relaxation began in space group I4/mmm with 9 atoms in the primitive cell, and didn't keep that symmetry.", "The magnetic order is undecided, since the lowest states are too close to rank with confidence.", "The gap depends on the order: in r²SCAN+U+rVV10 and on the same k-points, another state, with opposed spins and no net moment, has a gap of 0.26 eV.", "The crystal comes out as a metal with its U, which suits insulators: a U favours moments, and an order of charges or orbitals that would open a gap can be missed."]}, "run_times": {"this_property": ["r²SCAN+U+rVV10 single point with independent-particle optics (9 atoms, 420 k-points, 109 bands, k·p interpolation between the k-points, spin-polarised): 1.8 min on 16 vCPUs (Intel Xeon)."]}}